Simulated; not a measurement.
{"formula": "Ti3Ta", "space_group": "Pmm2", "property": "electric field gradients and quadrupole couplings", "method": {"name": "r²SCAN", "program": "dft", "known_error": "In our tests on 74 crystals, none a known magnet or with a U, 83 quadrupole couplings lay typically 10% from the measured ones, but small ones can be far off, and in four salts with nearly degenerate d orbitals Fe's Mössbauer splittings were mostly 1.6 to 3 times too large."}, "notes": ["The gradients are for atoms at rest. Vzz is the tensor's principal value of largest size. A coupling is the size of eQVzz/h, for the isotope's tabulated quadrupole moment Q (Stone, IAEA, INDC(NDS)-0833, 2021). A site's number counts its element's sites in the structure's order.", "Spin–orbit coupling is left out, which can move the gradients at and beside Ta. In our tests it moved some heavy elements' by next to nothing, and Bi's in Bi₂Se₃ by over half.", "The gradients are those of the magnetic state, whose order, uneven filling of the orbitals or slight distortion can give a site a gradient or an asymmetry that the structure's symmetry forbids. Where it makes a site's atoms differ, the largest is given. An NQR line leaves out the hyperfine field of that order, which would split it."], "caution": "Some of these results are doubtful; see the notes after them.", "structure": {"cell": {"a": 2.793, "b": 4.736, "c": 5.314}, "sites": [["Ti", "1a", 0, 0, 0], ["Ti", "1b", 0, 0.5, 0.2749], ["Ti", "1c", 0.5, 0, 0.5073], ["Ta", "1d", 0.5, 0.5, 0.7774]], "relaxed_in": "r²SCAN", "starting_structure": "a calculated one from the Alexandria database"}, "values": {"sites": {"Ti1": {"Vzz_1e21_V_per_m2": 1.31, "asymmetry": 0.18, "Vzz_axis": "along a (towards a neighbouring Ti)", "isotope": "49Ti", "quadrupole_coupling_size_MHz": 7.84, "highest_NQR_line_MHz": 1.68}, "Ti2": {"Vzz_1e21_V_per_m2": -2.86, "asymmetry": 0.56, "Vzz_axis": "along c", "isotope": "49Ti", "quadrupole_coupling_size_MHz": 17.1, "highest_NQR_line_MHz": 3.54}, "Ti3": {"Vzz_1e21_V_per_m2": -1.82, "asymmetry": 0.52, "Vzz_axis": "along c", "isotope": "49Ti", "quadrupole_coupling_size_MHz": 10.9, "highest_NQR_line_MHz": 2.26}, "Ta": {"Vzz_1e21_V_per_m2": 9.4, "asymmetry": 0.26, "isotope": "181Ta", "quadrupole_coupling_size_MHz": 721, "highest_NQR_line_MHz": 153}}}, "ground_state": {"method": "r²SCAN", "program": "dft", "energy_above_hull_meV_per_atom": 80, "magnetic_order": "ferrimagnetic", "kind_of_order_is_decided_in_this_method": false}, "notes_on_the_results": {"notes": ["At Ta, a coarser mesh of k-points may change the gradient by up to a quarter, or by 0.04 × 10²¹ V/m² where it is small.", "The remaining notes are on the crystal's structure and ground state.", "The magnetic order is undecided, since the lowest states are too close to rank with confidence. DFT often gives a metal weak moments that the real one lacks, so this one's may not be real."]}, "run_times": {"this_property": ["r²SCAN single point with electric field gradients, 2 runs (4 atoms, spin-polarised): 2.1 min (5,544 k-points) and 3.6 min (14,280 k-points) on 16 vCPUs (Intel Xeon)."]}}